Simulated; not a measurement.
{"material": "VCoSi on InGaAs₂(110)", "family": "metallic compounds on III–V and II–VI semiconductors", "design": {"semiconductor": "InGaAs2", "face": "(110)", "contact": "VCoSi"}, "name": "VCoSi on InGaAs₂(110)", "semiconductor": "InGaAs2", "semiconductor_face": "(110)", "contact": "VCoSi", "contact_structure": "relaxed from COD 8102916", "contact_space_group": "Pnma", "spin": "none, so any magnetic order is left out", "terminating_element": null, "segregated_element": null, "method": "Periodic cells of alternating semiconductor and contact, each with two interfaces and its own orientation of the contact, which takes the strain. The learned potential PET-MAD chose each cell's endings and arrangement. Our DFT code then relaxed all but the semiconductor's middle in r²SCAN (PAW, 480 eV). A barrier joins r²SCAN's Fermi level to the bulk's HSE06 band edges through the electrostatic potential in that middle, with spin–orbit coupling in the valence edge. It and the interface energy are means of the cell's two interfaces. The interface energy is against the bulk semiconductor and the strained contact, whose strain energy is the learned potential's, at the chemical potentials given, which are in the middle of any range that is left free, and against the pure element for any added atoms. That with no reservoir has each cell at the potentials that favour it least, of those that the two crystals allow with the difference between the two mixed elements held as given. A relaxation has settled once its forces are under 0.12 eV/Å and the next step promises under 0.03 eV, or once they are under 0.35 eV/Å and two steps have gained under 0.03 eV.", "check_against_measurements": {"summary": "This method failed its comparison with measurements on such contacts. Against 47 published barriers of cleanly laid contacts on III–V crystals, nearly all pure metals and two on an antimony-covered face, it was 0.30 eV off (root mean square), and 0.19 eV too low on average. The difference between two contacts on one crystal was 0.22 eV off, which is worse than the 0.17 eV of predicting none, though the difference between two semiconductors under one metal did beat that. These compounds, the ordered alloys and interface energies are unchecked. So these values are this method's, and aren't known to be a real contact's.", "properties": {}}, "notes": ["arsenic's chemical potential is against its layers as r²SCAN relaxed them, which lie much further apart than in grey arsenic", "every interface is clean and at 0 K; the search lets the outer 3 to 4 Å of each crystal mix, which for a reactive metal can take up most or all of the contact, as that may be only 11 Å thick", "the search is short and can miss the lowest arrangement, and the barriers have no image lowering or band bending", "the k-mesh is shifted to leave out the zone's centre, so states at a band's very edge aren't sampled; a negative barrier means that the Fermi level lies in the band, and its size is rough", "VASP supplied the band edges' small steps from the k-mesh to the true extrema, and the spin–orbit shift", "the two mixed elements' chemical potentials differ as the energies of formation of InAs and GaAs do, or as nearly as the contact allows", "InGaAs₂ is an ordered crystal, which stands for the alloy with equal parts"], "caution": "Some of these results are doubtful; see the notes after them.", "electron_barrier_eV": -0.14, "hole_barrier_eV": 0.66, "hse06_band_gap_eV": 0.52, "interface_energy_J_per_m2": 1.65, "interface_energy_with_no_reservoir_J_per_m2": 1.9, "values_are": "means over the cells", "cells_without_a_result": 0, "barrier_standard_error_eV": 0.12, "barrier_standard_error_is": "from these cells' scatter", "chemical_potentials_against_the_elements_eV": {"In": -0.36, "Ga": -0.49, "As": -0.36, "V": -0.55, "Co": -0.55, "Si": -0.55}, "cells": [{"contact_face": "(001)", "contact_strains_percent": [-0.1, -5.5], "area_angstrom2": 98.4, "formula": "As53Co50Ga28In24Si50V50", "electron_barrier_eV": -0.39, "hole_barrier_eV": 0.91, "interface_energy_J_per_m2": 1.44, "k_mesh": [4, 2, 1], "largest_force_eV_per_angstrom": 0.104, "relaxation_settled": true, "thickest_mixed_layer_angstrom": 0.0, "contact_atoms": 150, "contact_atoms_over_3.6_angstrom_from_the_semiconductors": 109, "structure_from_the_learned_potential": {"lattice_angstrom": [[0.0, 5.92, 0.0], [-16.617, 0.0, 0.0], [-7.024, 2.669, 44.513]], "species": ["Co", "Co", "Co", "Co", "Co", "Si", "Si", "Si", "Si", "Si", "V", "V", "V", "V", "V", "V", "V", "V", "V", "V", "Si", "Si", "Si", "Si", "Si", "Co", "Co", "Co", "Co", "Co", "Ga", "As", "As", "As", "As", "Ga", "Ga", "Ga", "As", "In", "In", "As", "As", "In", "In", "As", "Ga", "Ga", "Ga", "Ga", "As", "As", "As", "As", "As", "In", "As", "In", "As", "In", "As", "In", "Ga", "As", "Ga", "As", "Ga", "As", "Ga", "As", "As", "In", "As", "In", "As", "In", "As", "In", "Ga", "As", "Ga", "As", "Ga", "As", "Ga", "As", "As", "In", "As", "In", "As", "In", "As", "In", "Ga", "As", "Ga", "As", "Ga", "As", "Ga", "As", "As", "As", "As", "As", "In", "In", "In", "In", "Ga", "Ga", "Ga", "Ga", "As", "As", "As", "As", "As", "In", "In", "In", "As", "As", "As", "In", "Ga", "Ga", "As", "Ga", "Ga", "As", "As", "As", "As", "Co", "Co", "Co", "Co", "Co", "Si", "Si", "Si", "Si", "Si", "V", "V", "V", "V", "V", "V", "V", "V", "V", "V", "Si", "Si", "Si", "Si", "Si", "Co", "Co", "Co", "Co", "Co", "Co", "Co", "Co", "Co", "Co", "Si", "Si", "Si", "Si", "Si", "V", "V", "V", "V", "V", "V", "V", "V", "V", "V", "Si", "Si", "Si", "Si", "Si", "Co", "Co", "Co", "Co", "Co", "Co", "Co", "Co", "Co", "Co", "Si", "Si", "Si", "Si", "Si", "V", "V", "V", "V", "V", "V", "V", "V", "V", "V", "Si", "Si", "Si", "Si", "Si", "Co", "Co", "Co", "Co", "Co", "Co", "Co", "Co", "Co", "Co", "Si", "Si", "Si", "Si", "Si", "V", "V", "V", "V", "V", "V", "V", "V", "V", "V", "Si", "Si", "Si", "Si", "Si", "Co", "Co", "Co", "Co", "Co"], "cartesian_positions_angstrom": [[-11.626, 3.439, -15.611], [-4.981, 3.437, -15.621], [-8.307, 3.461, -15.582], [-14.933, 3.408, -15.501], [-1.662, 3.406, -15.508], [-5.015, 1.208, -15.268], [-11.589, 1.211, -15.255], [-8.304, 1.234, -15.139], [-14.931, 1.181, -15.083], [-1.662, 1.179, -15.09], [-13.233, 5.318, -14.929], [-3.366, 5.318, -14.933], [-9.954, 5.352, -14.901], [-6.653, 5.353, -14.902], [0.012, 5.332, -14.777], [-3.435, 2.408, -13.837], [-13.166, 2.41, -13.824], [-6.617, 2.456, -13.845], [-9.982, 2.455, -13.837], [0.008, 2.296, -13.623], [-1.722, 4.202, -13.364], [-14.872, 4.204, -13.359], [-5.037, 4.229, -13.372], [-11.562, 4.229, -13.361], [-8.301, 4.235, -13.337], [-4.706, 0.532, -13.141], [-11.895, 0.532, -13.131], [-8.299, 0.563, -13.02], [-2.009, 0.421, -12.936], [-14.598, 0.423, -12.931], [0.003, 5.831, -11.821], [-1.841, 2.38, -11.797], [-14.765, 2.383, -11.792], [-10.231, 1.276, -11.705], [-6.365, 1.279, -11.711], [-3.586, 5.525, -11.4], [-13.02, 5.527, -11.394], [-8.296, 5.562, -11.01], [-16.612, 4.811, -9.399], [-10.426, 2.803, -9.527], [-6.178, 2.799, -9.527], [-12.447, 4.498, -9.287], [-4.158, 4.498, -9.292], [-1.958, 3.111, -9.24], [-14.649, 3.113, -9.235], [-8.299, 4.302, -9.068], [-4.173, 5.924, -7.247], [-12.438, 5.926, -7.244], [-16.615, 5.968, -7.236], [-8.306, 5.941, -7.193], [-10.388, 1.364, -7.314], [-6.222, 1.362, -7.314], [-14.532, 1.368, -7.297], [-2.08, 1.369, -7.299], [-12.462, 4.557, -5.193], [-14.54, 2.96, -5.193], [-8.308, 4.557, -5.193], [-10.385, 2.96, -5.193], [-4.154, 4.557, -5.193], [-6.231, 2.96, -5.193], [-16.617, 4.557, -5.193], [-2.077, 2.96, -5.193], [-12.462, 0.0, -3.116], [-14.54, 1.363, -3.116], [-8.308, 0.0, -3.116], [-10.385, 1.363, -3.116], [-4.154, 0.0, -3.116], [-6.231, 1.363, -3.116], [-16.617, 0.0, -3.116], [-2.077, 1.363, -3.116], [-12.462, 4.557, -1.038], [-14.54, 2.96, -1.038], [-8.308, 4.557, -1.038], [-10.385, 2.96, -1.038], [-4.154, 4.557, -1.038], [-6.231, 2.96, -1.038], [-16.617, 4.557, -1.038], [-2.077, 2.96, -1.038], [-12.462, 0.0, 1.038], [-14.54, 1.363, 1.038], [-8.308, 0.0, 1.038], [-10.385, 1.363, 1.038], [-4.154, 0.0, 1.038], [-6.231, 1.363, 1.038], [-16.617, 0.0, 1.038], [-2.077, 1.363, 1.038], [-12.462, 4.557, 3.116], [-14.54, 2.96, 3.116], [-8.308, 4.557, 3.116], [-10.385, 2.96, 3.116], [-4.154, 4.557, 3.116], [-6.231, 2.96, 3.116], [-16.617, 4.557, 3.116], [-2.077, 2.96, 3.116], [-12.462, 0.0, 5.193], [-14.54, 1.363, 5.193], [-8.308, 0.0, 5.193], [-10.385, 1.363, 5.193], [-4.154, 0.0, 5.193], [-6.231, 1.363, 5.193], [-16.617, 0.0, 5.193], [-2.077, 1.363, 5.193], [-12.449, 4.544, 7.251], [-16.62, 4.557, 7.268], [-4.165, 4.544, 7.268], [-8.321, 4.537, 7.27], [-2.082, 2.98, 7.232], [-14.535, 2.971, 7.254], [-6.249, 2.943, 7.278], [-10.384, 2.922, 7.308], [-0.035, 5.96, 9.297], [-4.133, 5.939, 9.301], [-12.482, 5.908, 9.298], [-8.335, 5.855, 9.355], [-2.087, 1.399, 9.328], [-14.567, 1.336, 9.33], [-6.234, 1.29, 9.353], [-10.392, 1.33, 9.439], [-12.456, 4.436, 11.257], [-14.66, 3.026, 11.298], [-2.056, 3.093, 11.298], [-6.057, 2.961, 11.322], [-8.256, 4.362, 11.384], [-0.032, 4.701, 11.412], [-4.1, 4.674, 11.413], [-10.349, 2.702, 11.717], [-13.285, 5.386, 13.324], [-7.412, 5.343, 13.418], [-10.089, 0.614, 13.771], [-3.955, 5.554, 13.778], [-0.132, 5.582, 13.779], [-2.072, 2.088, 13.762], [-15.164, 2.134, 13.817], [-5.683, 2.129, 13.842], [-12.112, 2.296, 13.894], [-14.8, 6.101, 14.967], [-5.866, 6.083, 14.998], [-2.047, 6.08, 14.951], [-12.082, 6.204, 15.072], [-8.448, 6.149, 15.275], [-8.742, 3.933, 15.452], [-2.045, 3.919, 15.314], [-15.193, 3.965, 15.4], [-5.534, 3.945, 15.421], [-11.851, 4.034, 15.496], [-3.816, 2.046, 15.661], [-0.292, 2.047, 15.664], [-10.274, 2.098, 15.878], [-7.164, 2.128, 15.939], [-13.579, 2.203, 15.962], [-3.755, 5.049, 16.796], [-0.339, 5.056, 16.792], [-10.294, 5.083, 17.032], [-13.586, 5.062, 16.974], [-7.089, 5.033, 17.044], [-2.05, 0.912, 17.067], [-5.396, 0.89, 17.153], [-15.297, 0.896, 17.149], [-11.955, 0.925, 17.255], [-8.696, 0.935, 17.388], [-2.045, 3.131, 17.455], [-5.396, 3.123, 17.566], [-15.307, 3.133, 17.557], [-11.966, 3.152, 17.655], [-8.684, 3.158, 17.714], [-3.695, 1.41, 18.456], [-6.97, 1.427, 18.595], [-10.366, 1.451, 18.646], [-13.666, 1.43, 18.546], [-0.391, 1.416, 18.441], [-3.689, 3.618, 18.867], [-6.992, 3.612, 19.042], [-10.343, 3.648, 19.06], [-13.666, 3.62, 18.978], [-0.393, 3.624, 18.862], [-2.043, 5.4, 19.125], [-5.352, 5.395, 19.223], [-8.666, 5.383, 19.349], [-12.006, 5.407, 19.292], [-15.325, 5.393, 19.196], [-2.038, 2.448, 20.324], [-5.31, 2.442, 20.388], [-8.669, 2.432, 20.432], [-12.016, 2.44, 20.421], [-15.359, 2.441, 20.34], [-3.673, 0.656, 20.6], [-6.982, 0.672, 20.704], [-10.342, 0.672, 20.736], [-13.688, 0.672, 20.666], [-0.394, 0.66, 20.578], [-3.685, 4.368, 21.023], [-6.995, 4.386, 21.132], [-10.34, 4.392, 21.158], [-13.673, 4.386, 21.091], [-0.392, 4.372, 21.01], [-2.03, 6.094, 21.967], [-5.305, 6.088, 22.004], [-8.655, 6.086, 22.038], [-12.03, 6.089, 22.024], [-15.371, 6.09, 21.964], [-2.036, 3.885, 22.392], [-5.318, 3.884, 22.435], [-8.66, 3.883, 22.465], [-12.016, 3.885, 22.456], [-15.355, 3.884, 22.391], [-3.682, 2.097, 22.672], [-6.992, 2.116, 22.73], [-10.334, 2.122, 22.754], [-13.677, 2.117, 22.704], [-0.39, 2.102, 22.65], [-3.679, 5.066, 23.849], [-6.991, 5.059, 23.874], [-10.333, 5.077, 23.861], [-13.69, 5.076, 23.828], [-0.384, 5.068, 23.82], [-2.032, 0.925, 24.102], [-5.343, 0.92, 24.125], [-8.65, 0.918, 24.146], [-12.009, 0.92, 24.137], [-15.346, 0.927, 24.078], [-2.046, 3.131, 24.521], [-5.354, 3.125, 24.555], [-8.652, 3.122, 24.576], [-11.997, 3.125, 24.561], [-15.342, 3.132, 24.512], [-3.69, 1.417, 25.458], [-6.995, 1.404, 25.508], [-10.33, 1.421, 25.461], [-13.694, 1.425, 25.436], [-0.371, 1.423, 25.436], [-3.699, 3.625, 25.894], [-7.0, 3.61, 25.934], [-10.322, 3.628, 25.896], [-13.681, 3.628, 25.862], [-0.378, 3.627, 25.861], [-2.033, 5.399, 26.155], [-5.37, 5.398, 26.175], [-8.643, 5.393, 26.186], [-12.009, 5.391, 26.173], [-15.338, 5.412, 26.126], [-2.037, 2.422, 27.271], [-5.349, 2.433, 27.354], [-8.668, 2.431, 27.347], [-12.001, 2.418, 27.26], [-15.335, 2.464, 27.307], [-3.713, 0.646, 27.566], [-7.008, 0.656, 27.661], [-10.314, 0.647, 27.563], [-13.681, 0.682, 27.555], [-0.364, 0.681, 27.557], [-3.723, 4.377, 28.017], [-7.01, 4.362, 28.074], [-10.306, 4.377, 28.017], [-13.715, 4.402, 27.97], [-0.329, 4.401, 27.971]]}, "structure_relaxed_in_r2scan": {"lattice_angstrom": [[0.0, 5.92, 0.0], [-16.617, 0.0, 0.0], [-7.021, 2.676, 44.533]], "species": ["Co", "Co", "Co", "Co", "Co", "Si", "Si", "Si", "Si", "Si", "V", "V", "V", "V", "V", "V", "V", "V", "V", "V", "Si", "Si", "Si", "Si", "Si", "Co", "Co", "Co", "Co", "Co", "Ga", "As", "As", "As", "As", "Ga", "Ga", "Ga", "As", "In", "In", "As", "As", "In", "In", "As", "Ga", "Ga", "Ga", "Ga", "As", "As", "As", "As", "As", "In", "As", "In", "As", "In", "As", "In", "Ga", "As", "Ga", "As", "Ga", "As", "Ga", "As", "As", "In", "As", "In", "As", "In", "As", "In", "Ga", "As", "Ga", "As", "Ga", "As", "Ga", "As", "As", "In", "As", "In", "As", "In", "As", "In", "Ga", "As", "Ga", "As", "Ga", "As", "Ga", "As", "As", "As", "As", "As", "In", "In", "In", "In", "Ga", "Ga", "Ga", "Ga", "As", "As", "As", "As", "As", "In", "In", "In", "As", "As", "As", "In", "Ga", "Ga", "As", "Ga", "Ga", "As", "As", "As", "As", "Co", "Co", "Co", "Co", "Co", "Si", "Si", "Si", "Si", "Si", "V", "V", "V", "V", "V", "V", "V", "V", "V", "V", "Si", "Si", "Si", "Si", "Si", "Co", "Co", "Co", "Co", "Co", "Co", "Co", "Co", "Co", "Co", "Si", "Si", "Si", "Si", "Si", "V", "V", "V", "V", "V", "V", "V", "V", "V", "V", "Si", "Si", "Si", "Si", "Si", "Co", "Co", "Co", "Co", "Co", "Co", "Co", "Co", "Co", "Co", "Si", "Si", "Si", "Si", "Si", "V", "V", "V", "V", "V", "V", "V", "V", "V", "V", "Si", "Si", "Si", "Si", "Si", "Co", "Co", "Co", "Co", "Co", "Co", "Co", "Co", "Co", "Co", "Si", "Si", "Si", "Si", "Si", "V", "V", "V", "V", "V", "V", "V", "V", "V", "V", "Si", "Si", "Si", "Si", "Si", "Co", "Co", "Co", "Co", "Co"], "cartesian_positions_angstrom": [[-11.62, 3.429, -15.602], [-4.988, 3.428, -15.613], [-8.307, 3.46, -15.579], [-14.957, 3.394, -15.48], [-1.642, 3.393, -15.487], [-5.021, 1.194, -15.261], [-11.587, 1.195, -15.249], [-8.306, 1.236, -15.139], [-14.932, 1.162, -15.084], [-1.668, 1.161, -15.091], [-13.227, 5.305, -14.928], [-3.378, 5.306, -14.934], [-9.952, 5.341, -14.895], [-6.659, 5.342, -14.898], [0.008, 5.31, -14.772], [-3.455, 2.424, -13.867], [-13.151, 2.424, -13.855], [-6.619, 2.471, -13.832], [-9.988, 2.471, -13.826], [0.006, 2.328, -13.606], [-1.749, 4.223, -13.359], [-14.858, 4.223, -13.352], [-5.032, 4.246, -13.361], [-11.575, 4.246, -13.351], [-8.302, 4.236, -13.335], [-4.722, 0.567, -13.127], [-11.885, 0.567, -13.117], [-8.302, 0.56, -13.034], [-1.996, 0.443, -12.936], [-14.61, 0.442, -12.93], [0.003, 5.816, -11.841], [-1.83, 2.371, -11.796], [-14.782, 2.37, -11.789], [-10.228, 1.27, -11.704], [-6.375, 1.271, -11.709], [-3.613, 5.542, -11.407], [-12.997, 5.54, -11.401], [-8.302, 5.555, -11.015], [-16.614, 4.82, -9.389], [-10.415, 2.794, -9.553], [-6.192, 2.792, -9.555], [-12.442, 4.496, -9.274], [-4.168, 4.499, -9.279], [-1.96, 3.123, -9.239], [-14.652, 3.123, -9.234], [-8.303, 4.302, -9.045], [-4.176, 5.928, -7.25], [-12.436, 5.928, -7.249], [-16.616, 5.965, -7.236], [-8.306, 5.948, -7.203], [-10.389, 1.373, -7.307], [-6.222, 1.373, -7.308], [-14.534, 1.371, -7.292], [-2.08, 1.372, -7.294], [-12.462, 4.557, -5.193], [-14.54, 2.96, -5.193], [-8.308, 4.557, -5.193], [-10.385, 2.96, -5.193], [-4.154, 4.557, -5.193], [-6.231, 2.96, -5.193], [-16.617, 4.557, -5.193], [-2.077, 2.96, -5.193], [-12.462, 0.0, -3.116], [-14.54, 1.363, -3.116], [-8.308, 0.0, -3.116], [-10.385, 1.363, -3.116], [-4.154, 0.0, -3.116], [-6.231, 1.363, -3.116], [-16.617, 0.0, -3.116], [-2.077, 1.363, -3.116], [-12.462, 4.557, -1.038], [-14.54, 2.96, -1.038], [-8.308, 4.557, -1.038], [-10.385, 2.96, -1.038], [-4.154, 4.557, -1.038], [-6.231, 2.96, -1.038], [-16.617, 4.557, -1.038], [-2.077, 2.96, -1.038], [-12.462, 0.0, 1.038], [-14.54, 1.363, 1.038], [-8.308, 0.0, 1.038], [-10.385, 1.363, 1.038], [-4.154, 0.0, 1.038], [-6.231, 1.363, 1.038], [-16.617, 0.0, 1.038], [-2.077, 1.363, 1.038], [-12.462, 4.557, 3.116], [-14.54, 2.96, 3.116], [-8.308, 4.557, 3.116], [-10.385, 2.96, 3.116], [-4.154, 4.557, 3.116], [-6.231, 2.96, 3.116], [-16.617, 4.557, 3.116], [-2.077, 2.96, 3.116], [-12.462, 0.0, 5.193], [-14.54, 1.363, 5.193], [-8.308, 0.0, 5.193], [-10.385, 1.363, 5.193], [-4.154, 0.0, 5.193], [-6.231, 1.363, 5.193], [-16.617, 0.0, 5.193], [-2.077, 1.363, 5.193], [-12.445, 4.553, 7.245], [-16.615, 4.558, 7.245], [-4.162, 4.546, 7.245], [-8.32, 4.544, 7.26], [-2.076, 2.982, 7.243], [-14.53, 2.97, 7.273], [-6.245, 2.945, 7.292], [-10.382, 2.922, 7.324], [-0.028, 5.952, 9.281], [-4.119, 5.932, 9.285], [-12.465, 5.914, 9.309], [-8.333, 5.87, 9.349], [-2.077, 1.396, 9.317], [-14.558, 1.333, 9.329], [-6.221, 1.29, 9.349], [-10.384, 1.355, 9.449], [-12.427, 4.428, 11.249], [-14.64, 3.027, 11.302], [-2.047, 3.085, 11.301], [-6.051, 2.976, 11.317], [-8.245, 4.385, 11.358], [-0.021, 4.699, 11.38], [-4.087, 4.68, 11.382], [-10.309, 2.69, 11.783], [-13.275, 5.389, 13.328], [-7.41, 5.363, 13.414], [-10.06, 0.68, 13.778], [-3.946, 5.537, 13.781], [-0.146, 5.553, 13.784], [-2.067, 2.058, 13.753], [-15.189, 2.121, 13.817], [-5.664, 2.118, 13.832], [-12.212, 2.253, 13.89], [-14.829, 6.108, 14.968], [-5.83, 6.103, 14.994], [-2.047, 6.085, 14.942], [-12.076, 6.202, 15.073], [-8.443, 6.155, 15.25], [-8.701, 3.943, 15.442], [-2.06, 3.928, 15.303], [-15.207, 3.981, 15.405], [-5.545, 3.966, 15.408], [-11.85, 4.026, 15.46], [-3.827, 2.086, 15.657], [-0.302, 2.099, 15.672], [-10.266, 2.138, 15.84], [-7.16, 2.153, 15.964], [-13.602, 2.242, 15.968], [-3.753, 5.031, 16.793], [-0.354, 5.041, 16.783], [-10.285, 5.06, 17.0], [-13.589, 5.042, 16.946], [-7.086, 5.024, 17.03], [-2.056, 0.906, 17.048], [-5.398, 0.879, 17.16], [-15.302, 0.883, 17.147], [-11.966, 0.921, 17.236], [-8.708, 0.928, 17.35], [-2.05, 3.132, 17.444], [-5.368, 3.118, 17.543], [-15.331, 3.128, 17.549], [-11.976, 3.158, 17.628], [-8.687, 3.154, 17.699], [-3.682, 1.411, 18.441], [-6.988, 1.429, 18.567], [-10.371, 1.45, 18.606], [-13.672, 1.422, 18.524], [-0.402, 1.415, 18.422], [-3.688, 3.617, 18.874], [-6.986, 3.609, 19.017], [-10.348, 3.645, 19.041], [-13.671, 3.614, 18.96], [-0.403, 3.624, 18.865], [-2.044, 5.407, 19.114], [-5.352, 5.395, 19.219], [-8.662, 5.383, 19.323], [-12.005, 5.405, 19.279], [-15.322, 5.391, 19.194], [-2.039, 2.446, 20.332], [-5.318, 2.44, 20.381], [-8.665, 2.44, 20.416], [-12.016, 2.444, 20.412], [-15.358, 2.442, 20.339], [-3.675, 0.653, 20.598], [-6.987, 0.667, 20.692], [-10.34, 0.671, 20.713], [-13.688, 0.669, 20.66], [-0.393, 0.657, 20.578], [-3.68, 4.361, 21.021], [-6.996, 4.377, 21.119], [-10.339, 4.384, 21.14], [-13.676, 4.376, 21.078], [-0.39, 4.364, 21.006], [-2.03, 6.089, 21.969], [-5.31, 6.086, 22.001], [-8.658, 6.089, 22.03], [-12.025, 6.09, 22.016], [-15.366, 6.086, 21.968], [-2.035, 3.88, 22.401], [-5.323, 3.88, 22.434], [-8.662, 3.88, 22.46], [-12.016, 3.883, 22.451], [-15.354, 3.878, 22.398], [-3.684, 2.088, 22.67], [-6.995, 2.107, 22.73], [-10.336, 2.112, 22.75], [-13.676, 2.108, 22.706], [-0.389, 2.092, 22.653], [-3.683, 5.057, 23.857], [-6.993, 5.052, 23.881], [-10.332, 5.068, 23.862], [-13.689, 5.068, 23.833], [-0.385, 5.061, 23.831], [-2.036, 0.924, 24.112], [-5.344, 0.92, 24.131], [-8.654, 0.918, 24.15], [-12.008, 0.918, 24.144], [-15.346, 0.928, 24.095], [-2.047, 3.134, 24.537], [-5.352, 3.127, 24.566], [-8.653, 3.125, 24.585], [-11.996, 3.129, 24.569], [-15.342, 3.137, 24.53], [-3.692, 1.409, 25.482], [-6.996, 1.4, 25.523], [-10.328, 1.413, 25.482], [-13.687, 1.418, 25.457], [-0.377, 1.416, 25.457], [-3.699, 3.624, 25.915], [-7.001, 3.611, 25.948], [-10.323, 3.628, 25.912], [-13.676, 3.628, 25.882], [-0.381, 3.625, 25.885], [-2.035, 5.409, 26.18], [-5.363, 5.402, 26.188], [-8.65, 5.398, 26.198], [-12.004, 5.4, 26.197], [-15.336, 5.414, 26.149], [-2.044, 2.423, 27.299], [-5.349, 2.437, 27.378], [-8.669, 2.436, 27.37], [-11.994, 2.42, 27.286], [-15.333, 2.467, 27.337], [-3.72, 0.644, 27.602], [-7.008, 0.655, 27.672], [-10.307, 0.647, 27.598], [-13.681, 0.682, 27.578], [-0.363, 0.681, 27.58], [-3.724, 4.381, 28.054], [-7.009, 4.36, 28.105], [-10.304, 4.382, 28.051], [-13.707, 4.403, 27.998], [-0.335, 4.402, 28.001]]}}, {"contact_face": "(100)", "contact_strains_percent": [6.7, -3.2], "area_angstrom2": 98.4, "formula": "As55Co48Ga28In24Si40V48", "electron_barrier_eV": 0.02, "hole_barrier_eV": 0.5, "interface_energy_J_per_m2": 1.74, "k_mesh": [4, 2, 1], "largest_force_eV_per_angstrom": 0.088, "relaxation_settled": true, "thickest_mixed_layer_angstrom": 0.0, "contact_atoms": 136, "contact_atoms_over_3.6_angstrom_from_the_semiconductors": 94, "structure_from_the_learned_potential": {"lattice_angstrom": [[4.154, 5.92, 0.0], [-12.462, 5.92, 0.0], [0.352, 0.809, 43.644]], "species": ["Co", "Co", "Co", "Co", "Si", "Si", "Si", "Si", "Si", "Si", "Si", "Si", "Co", "Co", "Co", "Co", "V", "V", "V", "V", "V", "V", "V", "V", "Co", "Co", "Co", "Co", "As", "As", "As", "As", "As", "Ga", "As", "Ga", "Ga", "Ga", "As", "As", "As", "In", "As", "In", "In", "In", "Ga", "Ga", "Ga", "As", "Ga", "As", "As", "As", "As", "In", "As", "In", "As", "In", "As", "In", "Ga", "As", "Ga", "As", "Ga", "As", "Ga", "As", "As", "In", "As", "In", "As", "In", "As", "In", "Ga", "As", "Ga", "As", "Ga", "As", "Ga", "As", "As", "In", "As", "In", "As", "In", "As", "In", "Ga", "As", "Ga", "As", "Ga", "As", "Ga", "As", "As", "As", "As", "As", "In", "In", "In", "In", "Ga", "As", "Ga", "Ga", "Ga", "As", "As", "As", "In", "As", "As", "As", "In", "As", "In", "In", "Ga", "Ga", "Ga", "Ga", "As", "As", "As", "As", "As", "Co", "Co", "Co", "Co", "V", "V", "V", "V", "V", "V", "V", "V", "Co", "Co", "Co", "Co", "Si", "Si", "Si", "Si", "Si", "Si", "Si", "Si", "Co", "Co", "Co", "Co", "V", "V", "V", "V", "V", "V", "V", "V", "Co", "Co", "Co", "Co", "Si", "Si", "Si", "Si", "Si", "Si", "Si", "Si", "Co", "Co", "Co", "Co", "V", "V", "V", "V", "V", "V", "V", "V", "Co", "Co", "Co", "Co", "Si", "Si", "Si", "Si", "Si", "Si", "Si", "Si", "Co", "Co", "Co", "Co", "V", "V", "V", "V", "V", "V", "V", "V", "Co", "Co", "Co", "Co", "Si", "Si", "Si", "Si", "Si", "Si", "Si", "Si", "Co", "Co", "Co", "Co", "V", "V", "V", "V", "V", "V", "V", "V"], "cartesian_positions_angstrom": [[-6.929, 6.82, -15.607], [-1.726, 2.379, -15.578], [0.333, 5.33, -15.569], [-4.905, 9.768, -15.584], [-8.964, 6.126, -15.21], [0.42, 7.565, -15.083], [-1.667, 4.612, -15.026], [-6.901, 9.077, -14.982], [-5.318, 5.316, -14.991], [2.016, 3.959, -14.872], [-0.137, 0.891, -14.887], [-3.313, 8.282, -14.863], [-10.575, 7.616, -14.431], [-3.309, 6.027, -14.401], [-5.436, 3.068, -14.389], [-8.423, 10.513, -14.063], [-7.425, 4.701, -13.827], [-0.048, 3.234, -13.683], [-5.414, 7.515, -13.694], [1.913, 6.196, -13.569], [-0.944, 6.522, -13.413], [-3.13, 3.38, -13.417], [-10.249, 5.299, -13.408], [-8.304, 7.596, -13.393], [-5.018, 5.004, -12.819], [2.118, 3.505, -12.701], [0.199, 0.913, -12.736], [-3.122, 7.898, -12.64], [-7.138, 9.347, -12.274], [-2.832, 5.586, -12.166], [-5.189, 2.784, -12.019], [-6.88, 6.158, -11.949], [-1.574, 2.178, -11.925], [-4.48, 9.729, -11.808], [-10.226, 7.285, -11.798], [0.489, 5.11, -11.701], [3.339, 5.176, -11.488], [-4.702, 6.916, -10.904], [-8.303, 4.612, -9.386], [0.132, 4.532, -9.326], [-4.112, 4.874, -9.301], [-2.069, 3.131, -9.434], [-8.292, 10.34, -9.264], [-10.352, 8.71, -9.43], [-6.127, 3.169, -9.343], [-6.107, 8.782, -9.254], [-8.369, 11.812, -7.273], [0.042, 5.944, -7.275], [-8.36, 5.912, -7.248], [-2.08, 1.43, -7.371], [-4.106, 5.972, -7.167], [-2.017, 7.333, -7.344], [-10.436, 7.221, -7.278], [-6.258, 7.217, -7.191], [-8.308, 4.557, -5.193], [-6.231, 8.88, -5.193], [-4.154, 4.557, -5.193], [-6.231, 2.96, -5.193], [-8.308, 10.478, -5.193], [-10.385, 8.88, -5.193], [0.0, 4.557, -5.193], [-2.077, 2.96, -5.193], [-8.308, 5.92, -3.116], [-6.231, 7.283, -3.116], [-4.154, 5.92, -3.116], [-2.077, 7.283, -3.116], [-12.462, 5.92, -3.116], [-10.385, 7.283, -3.116], [0.0, 5.92, -3.116], [-2.077, 1.363, -3.116], [-8.308, 4.557, -1.038], [-6.231, 8.88, -1.038], [-4.154, 4.557, -1.038], [-6.231, 2.96, -1.038], [-8.308, 10.478, -1.038], [-10.385, 8.88, -1.038], [0.0, 4.557, -1.038], [-2.077, 2.96, -1.038], [-8.308, 5.92, 1.038], [-6.231, 7.283, 1.038], [-4.154, 5.92, 1.038], [-2.077, 7.283, 1.038], [-12.462, 5.92, 1.038], [-10.385, 7.283, 1.038], [0.0, 5.92, 1.038], [-2.077, 1.363, 1.038], [-8.308, 4.557, 3.116], [-6.231, 8.88, 3.116], [-4.154, 4.557, 3.116], [-2.077, 8.88, 3.116], [-8.308, 10.478, 3.116], [-10.385, 8.88, 3.116], [0.0, 4.557, 3.116], [-2.077, 2.96, 3.116], [-8.308, 5.92, 5.193], [-6.231, 7.283, 5.193], [-4.154, 5.92, 5.193], [-2.077, 7.283, 5.193], [-12.462, 5.92, 5.193], [-10.385, 7.283, 5.193], [0.0, 5.92, 5.193], [-2.077, 1.363, 5.193], [0.056, 4.523, 7.202], [-4.161, 4.516, 7.241], [-8.375, 4.555, 7.283], [-8.309, 10.504, 7.306], [-2.133, 8.919, 7.22], [-2.047, 2.96, 7.282], [-10.336, 8.837, 7.316], [-6.277, 8.847, 7.308], [0.048, 5.958, 9.171], [-2.102, 7.195, 9.176], [-4.21, 5.863, 9.308], [-8.288, 11.892, 9.383], [-8.365, 5.836, 9.418], [-6.298, 7.18, 9.369], [-2.041, 1.434, 9.431], [-10.378, 7.319, 9.495], [-1.868, 8.76, 11.223], [0.008, 4.904, 11.329], [-8.247, 4.261, 11.38], [-8.214, 10.448, 11.4], [-2.05, 3.261, 11.377], [-4.192, 4.724, 11.512], [-10.439, 9.066, 11.516], [-6.248, 8.695, 11.504], [-0.676, 6.982, 12.946], [-8.749, 4.767, 13.739], [-7.881, 11.072, 13.746], [-4.874, 3.779, 13.927], [-6.281, 7.353, 13.909], [-10.059, 8.062, 13.983], [-1.21, 2.873, 14.043], [-2.902, 6.418, 14.039], [1.17, 5.652, 14.191], [-3.28, 2.057, 14.707], [-6.323, 9.514, 14.794], [-1.053, 5.104, 14.833], [-8.314, 6.773, 14.81], [-4.33, 7.92, 15.422], [0.858, 3.454, 15.437], [3.05, 6.598, 15.438], [-6.435, 5.224, 15.45], [-10.685, 6.214, 15.641], [-8.542, 9.153, 15.721], [-1.377, 7.581, 15.76], [-3.389, 4.724, 15.794], [-8.615, 4.644, 16.216], [-1.438, 3.135, 16.405], [-6.586, 7.636, 16.424], [0.684, 6.09, 16.428], [-3.458, 2.429, 16.92], [-6.497, 9.906, 16.948], [-8.609, 6.872, 16.969], [-1.326, 5.378, 17.017], [-2.884, 9.134, 17.002], [2.329, 4.674, 17.046], [-4.952, 6.178, 17.113], [0.261, 1.712, 17.11], [-5.047, 3.924, 17.596], [-8.146, 11.321, 17.609], [-10.202, 8.366, 17.617], [-2.937, 6.887, 17.619], [-4.943, 8.506, 18.305], [2.295, 7.002, 18.31], [-7.05, 5.491, 18.321], [0.249, 4.018, 18.338], [-9.922, 5.68, 18.616], [-2.668, 4.16, 18.632], [-7.841, 8.67, 18.608], [-0.575, 7.179, 18.639], [-2.628, 8.79, 19.264], [0.513, 1.38, 19.312], [-4.691, 5.815, 19.308], [2.583, 4.351, 19.282], [-7.859, 10.974, 19.826], [-4.763, 3.568, 19.822], [-9.929, 8.018, 19.825], [-2.667, 6.525, 19.826], [-8.378, 4.311, 20.024], [-1.1, 2.816, 20.027], [-6.297, 7.272, 19.999], [0.975, 5.786, 20.022], [-6.246, 9.519, 20.53], [-3.132, 2.12, 20.536], [-8.318, 6.565, 20.535], [-1.052, 5.073, 20.532], [-4.214, 7.909, 21.227], [3.058, 6.429, 21.24], [-6.292, 4.958, 21.233], [0.986, 3.474, 21.24], [-10.677, 6.261, 21.524], [-3.415, 4.767, 21.522], [-8.606, 9.222, 21.523], [-1.338, 7.736, 21.519], [-8.655, 4.652, 22.226], [-1.383, 3.165, 22.227], [-6.574, 7.607, 22.212], [0.695, 6.124, 22.226], [-6.522, 9.861, 22.739], [-3.404, 2.454, 22.744], [-8.593, 6.906, 22.741], [-1.327, 5.418, 22.736], [-2.886, 9.117, 22.923], [0.237, 1.728, 22.933], [-4.959, 6.161, 22.927], [2.309, 4.681, 22.939], [-8.134, 11.315, 23.44], [-5.017, 3.905, 23.438], [-10.205, 8.349, 23.465], [-2.94, 6.864, 23.444], [-4.976, 8.476, 24.142], [2.306, 7.004, 24.157], [-7.045, 5.507, 24.137], [0.222, 4.048, 24.16], [-9.93, 5.705, 24.437], [-2.648, 4.21, 24.437], [-7.853, 8.656, 24.44], [-0.577, 7.159, 24.439], [-2.613, 8.778, 25.129], [0.508, 1.395, 25.138], [-4.688, 5.812, 25.132], [2.58, 4.345, 25.148], [-7.862, 10.98, 25.639], [-4.735, 3.552, 25.64], [-9.938, 8.019, 25.688], [-2.664, 6.528, 25.653], [-8.399, 4.294, 25.836], [-1.097, 2.84, 25.862], [-6.294, 7.265, 25.836], [0.976, 5.799, 25.861], [-6.266, 9.529, 26.393], [-3.12, 2.122, 26.363], [-8.321, 6.538, 26.296], [-1.05, 5.094, 26.39], [-4.211, 7.925, 27.037], [3.076, 6.429, 27.083], [-6.306, 4.884, 27.034], [0.988, 3.509, 27.094], [-10.731, 6.22, 27.365], [-3.394, 4.753, 27.332], [-8.577, 9.282, 27.366], [-1.35, 7.753, 27.366]]}, "structure_relaxed_in_r2scan": {"lattice_angstrom": [[4.154, 5.92, 0.0], [-12.462, 5.92, 0.0], [0.365, 0.806, 43.678]], "species": ["Co", "Co", "Co", "Co", "Si", "Si", "Si", "Si", "Si", "Si", "Si", "Si", "Co", "Co", "Co", "Co", "V", "V", "V", "V", "V", "V", "V", "V", "Co", "Co", "Co", "Co", "As", "As", "As", "As", "As", "Ga", "As", "Ga", "Ga", "Ga", "As", "As", "As", "In", "As", "In", "In", "In", "Ga", "Ga", "Ga", "As", "Ga", "As", "As", "As", "As", "In", "As", "In", "As", "In", "As", "In", "Ga", "As", "Ga", "As", "Ga", "As", "Ga", "As", "As", "In", "As", "In", "As", "In", "As", "In", "Ga", "As", "Ga", "As", "Ga", "As", "Ga", "As", "As", "In", "As", "In", "As", "In", "As", "In", "Ga", "As", "Ga", "As", "Ga", "As", "Ga", "As", "As", "As", "As", "As", "In", "In", "In", "In", "Ga", "As", "Ga", "Ga", "Ga", "As", "As", "As", "In", "As", "As", "As", "In", "As", "In", "In", "Ga", "Ga", "Ga", "Ga", "As", "As", "As", "As", "As", "Co", "Co", "Co", "Co", "V", "V", "V", "V", "V", "V", "V", "V", "Co", "Co", "Co", "Co", "Si", "Si", "Si", "Si", "Si", "Si", "Si", "Si", "Co", "Co", "Co", "Co", "V", "V", "V", "V", "V", "V", "V", "V", "Co", "Co", "Co", "Co", "Si", "Si", "Si", "Si", "Si", "Si", "Si", "Si", "Co", "Co", "Co", "Co", "V", "V", "V", "V", "V", "V", "V", "V", "Co", "Co", "Co", "Co", "Si", "Si", "Si", "Si", "Si", "Si", "Si", "Si", "Co", "Co", "Co", "Co", "V", "V", "V", "V", "V", "V", "V", "V", "Co", "Co", "Co", "Co", "Si", "Si", "Si", "Si", "Si", "Si", "Si", "Si", "Co", "Co", "Co", "Co", "V", "V", "V", "V", "V", "V", "V", "V"], "cartesian_positions_angstrom": [[-6.943, 6.825, -15.608], [-1.739, 2.374, -15.592], [0.32, 5.338, -15.594], [-4.923, 9.765, -15.59], [-8.967, 6.111, -15.21], [0.417, 7.563, -15.087], [-1.679, 4.61, -15.04], [-6.909, 9.062, -14.988], [-5.32, 5.321, -14.995], [1.984, 3.969, -14.885], [-0.133, 0.893, -14.906], [-3.316, 8.299, -14.878], [-10.582, 7.623, -14.435], [-3.317, 6.027, -14.387], [-5.447, 3.079, -14.361], [-8.456, 10.504, -14.116], [-7.419, 4.716, -13.801], [-0.076, 3.21, -13.702], [-5.394, 7.493, -13.703], [1.897, 6.184, -13.544], [-0.969, 6.56, -13.427], [-3.141, 3.399, -13.411], [-10.271, 5.327, -13.406], [-8.331, 7.582, -13.375], [-4.989, 5.011, -12.808], [2.146, 3.458, -12.731], [0.205, 0.892, -12.755], [-3.13, 7.928, -12.668], [-7.162, 9.359, -12.333], [-2.806, 5.599, -12.154], [-5.172, 2.776, -11.991], [-6.877, 6.193, -11.951], [-1.572, 2.173, -11.942], [-4.493, 9.731, -11.822], [-10.236, 7.259, -11.748], [0.502, 5.058, -11.726], [3.318, 5.182, -11.486], [-4.689, 6.969, -10.902], [-8.319, 4.6, -9.371], [0.136, 4.535, -9.337], [-4.108, 4.9, -9.288], [-2.069, 3.139, -9.448], [-8.308, 10.306, -9.267], [-10.369, 8.668, -9.4], [-6.12, 3.193, -9.36], [-6.104, 8.746, -9.265], [-8.375, 11.797, -7.284], [0.042, 5.946, -7.28], [-8.353, 5.903, -7.252], [-2.078, 1.436, -7.375], [-4.099, 5.996, -7.158], [-2.007, 7.353, -7.348], [-10.438, 7.205, -7.246], [-6.262, 7.222, -7.178], [-8.308, 4.557, -5.193], [-6.231, 8.88, -5.193], [-4.154, 4.557, -5.193], [-6.231, 2.96, -5.193], [-8.308, 10.478, -5.193], [-10.385, 8.88, -5.193], [0.0, 4.557, -5.193], [-2.077, 2.96, -5.193], [-8.308, 5.92, -3.116], [-6.231, 7.283, -3.116], [-4.154, 5.92, -3.116], [-2.077, 7.283, -3.116], [-12.462, 5.92, -3.116], [-10.385, 7.283, -3.116], [0.0, 5.92, -3.116], [-2.077, 1.363, -3.116], [-8.308, 4.557, -1.038], [-6.231, 8.88, -1.038], [-4.154, 4.557, -1.038], [-6.231, 2.96, -1.038], [-8.308, 10.478, -1.038], [-10.385, 8.88, -1.038], [0.0, 4.557, -1.038], [-2.077, 2.96, -1.038], [-8.308, 5.92, 1.038], [-6.231, 7.283, 1.038], [-4.154, 5.92, 1.038], [-2.077, 7.283, 1.038], [-12.462, 5.92, 1.038], [-10.385, 7.283, 1.038], [0.0, 5.92, 1.038], [-2.077, 1.363, 1.038], [-8.308, 4.557, 3.116], [-6.231, 8.88, 3.116], [-4.154, 4.557, 3.116], [-2.077, 8.88, 3.116], [-8.308, 10.478, 3.116], [-10.385, 8.88, 3.116], [0.0, 4.557, 3.116], [-2.077, 2.96, 3.116], [-8.308, 5.92, 5.193], [-6.231, 7.283, 5.193], [-4.154, 5.92, 5.193], [-2.077, 7.283, 5.193], [-12.462, 5.92, 5.193], [-10.385, 7.283, 5.193], [0.0, 5.92, 5.193], [-2.077, 1.363, 5.193], [0.059, 4.529, 7.198], [-4.158, 4.521, 7.225], [-8.377, 4.562, 7.276], [-8.309, 10.509, 7.299], [-2.129, 8.927, 7.216], [-2.045, 2.963, 7.288], [-10.338, 8.834, 7.324], [-6.277, 8.848, 7.306], [0.047, 5.978, 9.159], [-2.105, 7.202, 9.153], [-4.203, 5.871, 9.29], [-8.297, 11.9, 9.369], [-8.366, 5.822, 9.421], [-6.301, 7.172, 9.342], [-2.039, 1.452, 9.436], [-10.378, 7.318, 9.495], [-1.889, 8.747, 11.21], [0.005, 4.917, 11.312], [-8.274, 4.244, 11.367], [-8.231, 10.463, 11.386], [-2.055, 3.28, 11.39], [-4.217, 4.707, 11.462], [-10.449, 9.066, 11.519], [-6.285, 8.68, 11.473], [-0.682, 7.014, 12.943], [-8.661, 4.701, 13.757], [-7.917, 11.042, 13.746], [-4.904, 3.8, 13.922], [-6.3, 7.39, 13.894], [-10.05, 8.024, 13.979], [-1.193, 2.868, 14.013], [-2.894, 6.419, 14.062], [1.206, 5.661, 14.174], [-3.299, 2.093, 14.717], [-6.32, 9.56, 14.803], [-0.999, 5.101, 14.812], [-8.304, 6.721, 14.819], [-4.359, 7.936, 15.399], [0.872, 3.456, 15.408], [3.032, 6.648, 15.44], [-6.456, 5.242, 15.466], [-10.694, 6.175, 15.612], [-8.557, 9.099, 15.712], [-1.371, 7.583, 15.757], [-3.372, 4.712, 15.758], [-8.63, 4.636, 16.244], [-1.432, 3.14, 16.379], [-6.576, 7.645, 16.403], [0.691, 6.082, 16.402], [-3.451, 2.436, 16.921], [-6.51, 9.904, 16.952], [-8.593, 6.868, 16.969], [-1.321, 5.385, 16.997], [-2.883, 9.127, 16.996], [2.337, 4.664, 17.039], [-4.928, 6.162, 17.103], [0.272, 1.707, 17.102], [-5.043, 3.92, 17.61], [-8.145, 11.327, 17.618], [-10.204, 8.363, 17.618], [-2.93, 6.894, 17.622], [-4.957, 8.49, 18.293], [2.296, 6.993, 18.295], [-7.046, 5.458, 18.313], [0.242, 4.0, 18.322], [-9.918, 5.69, 18.606], [-2.67, 4.186, 18.616], [-7.836, 8.679, 18.605], [-0.563, 7.188, 18.626], [-2.608, 8.791, 19.257], [0.526, 1.382, 19.302], [-4.68, 5.824, 19.298], [2.596, 4.346, 19.275], [-7.86, 10.975, 19.831], [-4.755, 3.567, 19.827], [-9.926, 8.013, 19.827], [-2.659, 6.525, 19.826], [-8.375, 4.307, 20.017], [-1.101, 2.823, 20.018], [-6.293, 7.271, 20.0], [0.98, 5.783, 20.01], [-6.234, 9.524, 20.548], [-3.118, 2.121, 20.551], [-8.306, 6.565, 20.547], [-1.039, 5.077, 20.552], [-4.208, 7.924, 21.23], [3.06, 6.449, 21.24], [-6.288, 4.971, 21.235], [0.988, 3.485, 21.239], [-10.682, 6.246, 21.53], [-3.417, 4.757, 21.526], [-8.612, 9.21, 21.528], [-1.341, 7.719, 21.523], [-8.661, 4.649, 22.219], [-1.39, 3.164, 22.224], [-6.582, 7.606, 22.214], [0.686, 6.126, 22.217], [-6.522, 9.861, 22.751], [-3.404, 2.457, 22.754], [-8.595, 6.906, 22.753], [-1.328, 5.42, 22.752], [-2.885, 9.116, 22.928], [0.235, 1.726, 22.94], [-4.962, 6.161, 22.934], [2.307, 4.682, 22.938], [-8.143, 11.313, 23.469], [-5.025, 3.905, 23.462], [-10.217, 8.349, 23.481], [-2.95, 6.865, 23.47], [-4.98, 8.463, 24.157], [2.302, 6.989, 24.162], [-7.052, 5.492, 24.153], [0.219, 4.035, 24.167], [-9.926, 5.713, 24.449], [-2.642, 4.226, 24.455], [-7.844, 8.666, 24.451], [-0.576, 7.182, 24.452], [-2.601, 8.784, 25.131], [0.519, 1.388, 25.149], [-4.673, 5.815, 25.138], [2.589, 4.347, 25.146], [-7.858, 10.969, 25.663], [-4.734, 3.556, 25.664], [-9.935, 8.018, 25.7], [-2.658, 6.527, 25.682], [-8.396, 4.296, 25.856], [-1.091, 2.837, 25.875], [-6.288, 7.261, 25.858], [0.973, 5.806, 25.867], [-6.25, 9.523, 26.427], [-3.103, 2.126, 26.395], [-8.312, 6.55, 26.343], [-1.037, 5.092, 26.415], [-4.193, 7.941, 27.066], [3.083, 6.436, 27.104], [-6.309, 4.905, 27.062], [0.998, 3.535, 27.108], [-10.728, 6.198, 27.389], [-3.4, 4.729, 27.364], [-8.599, 9.264, 27.399], [-1.35, 7.752, 27.399]]}}, {"contact_face": "(100)", "contact_strains_percent": [6.9, -3.3], "area_angstrom2": 73.8, "formula": "As39Co36Ga19In21Si35V33", "electron_barrier_eV": -0.06, "hole_barrier_eV": 0.58, "interface_energy_J_per_m2": 1.77, "k_mesh": [4, 4, 1], "largest_force_eV_per_angstrom": 0.072, "relaxation_settled": true, "thickest_mixed_layer_angstrom": 0.3, "contact_atoms": 104, "contact_atoms_over_3.6_angstrom_from_the_semiconductors": 71, "structure_from_the_learned_potential": {"lattice_angstrom": [[4.154, 5.92, 0.0], [-8.308, 5.92, 0.0], [-5.794, 0.455, 44.452]], "species": ["Co", "Co", "Co", "V", "V", "V", "V", "V", "V", "Co", "Co", "Co", "Si", "Si", "Si", "Si", "Si", "As", "Co", "Co", "Co", "Ga", "As", "In", "In", "As", "In", "As", "As", "Ga", "As", "Ga", "Ga", "As", "As", "In", "As", "In", "In", "Ga", "Ga", "Ga", "As", "As", "As", "As", "In", "As", "In", "As", "In", "Ga", "As", "Ga", "As", "Ga", "As", "As", "In", "As", "In", "As", "In", "Ga", "As", "Ga", "As", "Ga", "As", "As", "In", "As", "In", "As", "In", "Ga", "As", "Ga", "As", "Ga", "As", "As", "As", "As", "In", "In", "In", "Ga", "Ga", "As", "Ga", "As", "As", "As", "As", "In", "As", "In", "In", "V", "V", "V", "Co", "Co", "Co", "Si", "Si", "Si", "Si", "Si", "Si", "Co", "Co", "Co", "V", "V", "V", "V", "V", "V", "Co", "Co", "Co", "Si", "Si", "Si", "Si", "Si", "Si", "Co", "Co", "Co", "V", "V", "V", "V", "V", "V", "Co", "Co", "Co", "Si", "Si", "Si", "Si", "Si", "Si", "Co", "Co", "Co", "V", "V", "V", "V", "V", "V", "Co", "Co", "Co", "Si", "Si", "Si", "Si", "Si", "Si", "Co", "Co", "Co", "V", "V", "V", "V", "V", "V", "Co", "Co", "Co", "Si", "Si", "Si", "Si", "Si", "Si"], "cartesian_positions_angstrom": [[-4.077, 8.256, -18.066], [1.444, 4.318, -18.071], [-1.291, 6.312, -18.019], [-5.778, 5.879, -17.425], [-0.239, 1.916, -17.42], [-3.001, 3.873, -17.327], [-4.353, 10.825, -17.065], [1.229, 6.91, -17.025], [-1.592, 8.923, -17.0], [-5.987, 8.547, -16.343], [-3.159, 6.543, -16.297], [-0.517, 4.598, -16.159], [1.694, 4.69, -15.864], [-3.864, 8.611, -15.834], [-0.997, 6.739, -15.771], [-7.153, 6.864, -15.583], [-1.645, 2.614, -15.504], [-4.579, 4.84, -15.468], [3.224, 6.268, -15.192], [-2.831, 10.593, -15.163], [0.265, 8.537, -15.15], [1.202, 6.7, -13.972], [-0.217, 4.432, -13.678], [-1.922, 8.592, -13.733], [-6.247, 8.736, -13.668], [-4.409, 10.733, -13.462], [-2.964, 3.782, -13.027], [-6.108, 7.18, -11.538], [2.065, 7.382, -11.515], [-4.025, 5.728, -11.419], [-2.109, 7.327, -11.446], [-0.016, 6.004, -11.377], [-4.131, 11.933, -11.34], [0.012, 4.501, -9.413], [-4.162, 10.51, -9.331], [-6.179, 8.838, -9.462], [-4.141, 4.591, -9.246], [-2.071, 8.942, -9.35], [-2.111, 2.954, -9.314], [0.003, 5.887, -7.296], [-4.146, 11.846, -7.248], [-4.158, 5.965, -7.212], [-6.236, 7.316, -7.305], [-2.06, 7.292, -7.297], [2.076, 7.259, -7.262], [-4.154, 4.557, -5.193], [-2.077, 8.88, -5.193], [-4.154, 10.478, -5.193], [-6.231, 8.88, -5.193], [0.0, 4.557, -5.193], [-2.077, 2.96, -5.193], [-4.154, 5.92, -3.116], [-2.077, 7.283, -3.116], [-8.308, 5.92, -3.116], [-6.231, 7.283, -3.116], [0.0, 5.92, -3.116], [2.077, 7.283, -3.116], [-4.154, 4.557, -1.038], [-2.077, 8.88, -1.038], [-4.154, 10.478, -1.038], [-6.231, 8.88, -1.038], [0.0, 4.557, -1.038], [-2.077, 2.96, -1.038], [-4.154, 5.92, 1.038], [-2.077, 7.283, 1.038], [-8.308, 5.92, 1.038], [-6.231, 7.283, 1.038], [0.0, 5.92, 1.038], [2.077, 7.283, 1.038], [-4.154, 4.557, 3.116], [-2.077, 8.88, 3.116], [-4.154, 10.478, 3.116], [-6.231, 8.88, 3.116], [0.0, 4.557, 3.116], [-2.077, 2.96, 3.116], [-4.154, 5.92, 5.193], [-2.077, 7.283, 5.193], [-8.308, 5.92, 5.193], [-6.231, 7.283, 5.193], [0.0, 5.92, 5.193], [2.077, 7.283, 5.193], [-4.182, 4.554, 7.217], [-0.021, 4.455, 7.22], [-4.127, 10.545, 7.303], [-2.099, 8.886, 7.277], [-6.19, 8.892, 7.259], [-2.14, 2.93, 7.298], [-0.02, 5.843, 9.204], [-4.042, 5.933, 9.222], [-1.989, 7.228, 9.292], [-4.519, 11.594, 9.51], [1.941, 7.244, 9.43], [-5.558, 7.825, 9.6], [-7.17, 6.9, 11.101], [-4.336, 4.613, 11.248], [-4.776, 9.793, 11.423], [-0.186, 4.802, 11.612], [-1.876, 8.412, 11.634], [1.618, 7.412, 12.079], [-5.26, 6.44, 12.786], [-2.476, 4.457, 12.826], [0.22, 2.525, 12.829], [1.689, 4.865, 13.272], [-0.697, 6.61, 13.302], [-3.681, 8.657, 13.422], [-2.949, 6.62, 13.796], [-5.856, 8.672, 13.806], [-2.423, 10.485, 13.997], [3.224, 6.482, 14.037], [0.305, 8.591, 14.096], [-0.34, 4.564, 14.119], [-7.061, 6.711, 14.548], [-4.383, 4.808, 14.58], [-1.61, 2.715, 14.578], [-1.858, 8.336, 15.32], [-4.615, 10.291, 15.313], [0.959, 6.39, 15.339], [-4.602, 7.349, 15.625], [-1.915, 5.419, 15.7], [0.994, 3.351, 15.699], [-3.522, 2.998, 16.337], [-6.315, 4.936, 16.3], [-0.744, 1.009, 16.308], [-1.317, 3.155, 16.783], [-4.133, 5.127, 16.809], [-6.852, 7.067, 16.793], [-0.63, 7.108, 17.094], [-3.407, 9.068, 17.095], [2.15, 5.128, 17.094], [-0.057, 4.966, 17.545], [-2.84, 6.938, 17.552], [-5.596, 8.898, 17.549], [1.622, 7.341, 18.234], [-1.167, 9.306, 18.241], [-3.92, 11.275, 18.237], [-2.55, 4.37, 18.586], [-5.319, 6.349, 18.599], [0.222, 2.387, 18.581], [-0.874, 6.744, 19.306], [-3.644, 8.717, 19.312], [1.898, 4.77, 19.304], [-0.302, 4.602, 19.752], [-3.072, 6.577, 19.764], [-5.844, 8.552, 19.761], [0.393, 8.556, 20.032], [-2.379, 10.529, 20.035], [3.163, 6.581, 20.03], [-1.566, 2.794, 20.487], [-4.338, 4.768, 20.49], [-7.108, 6.742, 20.488], [0.92, 6.347, 21.189], [-1.851, 8.327, 21.192], [-4.622, 10.297, 21.19], [-1.847, 5.357, 21.552], [-4.624, 7.335, 21.553], [0.92, 3.387, 21.551], [-3.518, 2.992, 22.248], [-6.292, 4.962, 22.25], [-0.75, 1.013, 22.247], [-1.32, 3.146, 22.706], [-4.099, 5.126, 22.706], [-6.866, 7.094, 22.704], [-0.625, 7.11, 22.982], [-3.408, 9.079, 22.982], [2.149, 5.124, 22.985], [-0.051, 4.965, 23.422], [-2.83, 6.943, 23.42], [-5.604, 8.906, 23.442], [1.629, 7.321, 24.145], [-1.18, 9.322, 24.15], [-3.916, 11.278, 24.166], [-2.552, 4.368, 24.489], [-5.338, 6.34, 24.51], [0.229, 2.374, 24.508], [-0.88, 6.731, 25.187], [-3.645, 8.737, 25.202], [1.912, 4.775, 25.205], [-0.295, 4.584, 25.621], [-3.088, 6.577, 25.619], [-5.844, 8.556, 25.664], [0.39, 8.558, 25.913], [-2.392, 10.545, 26.001], [3.181, 6.573, 25.966]]}, "structure_relaxed_in_r2scan": {"lattice_angstrom": [[4.154, 5.92, 0.0], [-8.308, 5.92, 0.0], [-5.785, 0.476, 44.457]], "species": ["Co", "Co", "Co", "V", "V", "V", "V", "V", "V", "Co", "Co", "Co", "Si", "Si", "Si", "Si", "Si", "As", "Co", "Co", "Co", "Ga", "As", "In", "In", "As", "In", "As", "As", "Ga", "As", "Ga", "Ga", "As", "As", "In", "As", "In", "In", "Ga", "Ga", "Ga", "As", "As", "As", "As", "In", "As", "In", "As", "In", "Ga", "As", "Ga", "As", "Ga", "As", "As", "In", "As", "In", "As", "In", "Ga", "As", "Ga", "As", "Ga", "As", "As", "In", "As", "In", "As", "In", "Ga", "As", "Ga", "As", "Ga", "As", "As", "As", "As", "In", "In", "In", "Ga", "Ga", "As", "Ga", "As", "As", "As", "As", "In", "As", "In", "In", "V", "V", "V", "Co", "Co", "Co", "Si", "Si", "Si", "Si", "Si", "Si", "Co", "Co", "Co", "V", "V", "V", "V", "V", "V", "Co", "Co", "Co", "Si", "Si", "Si", "Si", "Si", "Si", "Co", "Co", "Co", "V", "V", "V", "V", "V", "V", "Co", "Co", "Co", "Si", "Si", "Si", "Si", "Si", "Si", "Co", "Co", "Co", "V", "V", "V", "V", "V", "V", "Co", "Co", "Co", "Si", "Si", "Si", "Si", "Si", "Si", "Co", "Co", "Co", "V", "V", "V", "V", "V", "V", "Co", "Co", "Co", "Si", "Si", "Si", "Si", "Si", "Si"], "cartesian_positions_angstrom": [[-4.086, 8.206, -18.044], [1.4, 4.298, -18.043], [-1.29, 6.286, -18.02], [-5.779, 5.864, -17.416], [-0.256, 1.912, -17.41], [-3.034, 3.847, -17.319], [-4.388, 10.732, -17.055], [1.205, 6.896, -17.031], [-1.595, 8.891, -16.991], [-6.008, 8.53, -16.324], [-3.128, 6.468, -16.293], [-0.568, 4.604, -16.171], [1.658, 4.677, -15.854], [-3.876, 8.533, -15.818], [-0.991, 6.748, -15.76], [-7.185, 6.861, -15.546], [-1.652, 2.607, -15.501], [-4.601, 4.818, -15.454], [3.189, 6.261, -15.226], [-2.839, 10.582, -15.2], [0.253, 8.524, -15.137], [1.253, 6.733, -13.96], [-0.213, 4.415, -13.659], [-1.942, 8.611, -13.742], [-6.194, 8.76, -13.659], [-4.383, 10.769, -13.469], [-2.949, 3.787, -13.008], [-6.086, 7.19, -11.537], [2.061, 7.407, -11.467], [-4.013, 5.72, -11.422], [-2.111, 7.345, -11.447], [-0.024, 6.018, -11.376], [-4.115, 11.964, -11.366], [0.013, 4.508, -9.401], [-4.157, 10.528, -9.344], [-6.171, 8.845, -9.472], [-4.149, 4.606, -9.224], [-2.07, 8.947, -9.346], [-2.125, 2.972, -9.281], [0.005, 5.893, -7.298], [-4.135, 11.843, -7.258], [-4.16, 5.971, -7.208], [-6.233, 7.328, -7.305], [-2.061, 7.295, -7.293], [2.083, 7.257, -7.251], [-4.154, 4.557, -5.193], [-2.077, 8.88, -5.193], [-4.154, 10.478, -5.193], [-6.231, 8.88, -5.193], [0.0, 4.557, -5.193], [-2.077, 2.96, -5.193], [-4.154, 5.92, -3.116], [-2.077, 7.283, -3.116], [-8.308, 5.92, -3.116], [-6.231, 7.283, -3.116], [0.0, 5.92, -3.116], [2.077, 7.283, -3.116], [-4.154, 4.557, -1.038], [-2.077, 8.88, -1.038], [-4.154, 10.478, -1.038], [-6.231, 8.88, -1.038], [0.0, 4.557, -1.038], [-2.077, 2.96, -1.038], [-4.154, 5.92, 1.038], [-2.077, 7.283, 1.038], [-8.308, 5.92, 1.038], [-6.231, 7.283, 1.038], [0.0, 5.92, 1.038], [2.077, 7.283, 1.038], [-4.154, 4.557, 3.116], [-2.077, 8.88, 3.116], [-4.154, 10.478, 3.116], [-6.231, 8.88, 3.116], [0.0, 4.557, 3.116], [-2.077, 2.96, 3.116], [-4.154, 5.92, 5.193], [-2.077, 7.283, 5.193], [-8.308, 5.92, 5.193], [-6.231, 7.283, 5.193], [0.0, 5.92, 5.193], [2.077, 7.283, 5.193], [-4.167, 4.538, 7.2], [-0.025, 4.455, 7.21], [-4.127, 10.548, 7.298], [-2.099, 8.888, 7.275], [-6.193, 8.899, 7.262], [-2.13, 2.914, 7.303], [-0.026, 5.835, 9.21], [-4.038, 5.911, 9.213], [-1.997, 7.231, 9.287], [-4.562, 11.528, 9.557], [1.936, 7.22, 9.396], [-5.595, 7.772, 9.57], [-7.155, 6.82, 11.127], [-4.374, 4.6, 11.247], [-4.848, 9.692, 11.428], [-0.19, 4.813, 11.626], [-1.877, 8.38, 11.667], [1.661, 7.494, 12.029], [-5.236, 6.433, 12.79], [-2.494, 4.519, 12.781], [0.283, 2.511, 12.801], [1.681, 4.896, 13.278], [-0.662, 6.618, 13.329], [-3.672, 8.698, 13.489], [-2.958, 6.62, 13.778], [-5.871, 8.648, 13.807], [-2.433, 10.504, 14.039], [3.199, 6.508, 14.033], [0.333, 8.598, 14.105], [-0.354, 4.548, 14.136], [-7.1, 6.708, 14.575], [-4.404, 4.798, 14.592], [-1.607, 2.72, 14.604], [-1.855, 8.344, 15.31], [-4.628, 10.298, 15.308], [0.962, 6.406, 15.332], [-4.61, 7.342, 15.616], [-1.935, 5.43, 15.692], [1.002, 3.353, 15.703], [-3.519, 3.004, 16.332], [-6.316, 4.953, 16.311], [-0.751, 1.019, 16.298], [-1.31, 3.178, 16.79], [-4.134, 5.131, 16.816], [-6.857, 7.079, 16.806], [-0.638, 7.119, 17.088], [-3.406, 9.076, 17.084], [2.151, 5.138, 17.096], [-0.049, 4.988, 17.561], [-2.844, 6.944, 17.56], [-5.594, 8.906, 17.561], [1.618, 7.353, 18.225], [-1.168, 9.307, 18.238], [-3.926, 11.28, 18.235], [-2.547, 4.38, 18.599], [-5.318, 6.357, 18.61], [0.218, 2.402, 18.594], [-0.878, 6.749, 19.297], [-3.648, 8.72, 19.299], [1.892, 4.774, 19.299], [-0.307, 4.608, 19.766], [-3.076, 6.58, 19.772], [-5.848, 8.555, 19.771], [0.39, 8.558, 20.027], [-2.383, 10.532, 20.031], [3.155, 6.586, 20.026], [-1.57, 2.799, 20.504], [-4.343, 4.769, 20.506], [-7.115, 6.744, 20.503], [0.915, 6.354, 21.186], [-1.853, 8.331, 21.191], [-4.625, 10.303, 21.188], [-1.853, 5.362, 21.567], [-4.626, 7.336, 21.566], [0.917, 3.389, 21.565], [-3.521, 2.998, 22.243], [-6.29, 4.971, 22.245], [-0.753, 1.024, 22.242], [-1.324, 3.156, 22.718], [-4.099, 5.132, 22.72], [-6.868, 7.103, 22.715], [-0.629, 7.114, 22.989], [-3.406, 9.083, 22.987], [2.14, 5.136, 22.987], [-0.061, 4.973, 23.453], [-2.828, 6.944, 23.454], [-5.602, 8.916, 23.46], [1.62, 7.335, 24.15], [-1.175, 9.323, 24.153], [-3.924, 11.283, 24.154], [-2.56, 4.359, 24.505], [-5.341, 6.344, 24.52], [0.22, 2.376, 24.52], [-0.878, 6.734, 25.213], [-3.655, 8.724, 25.207], [1.893, 4.78, 25.207], [-0.306, 4.576, 25.643], [-3.09, 6.564, 25.644], [-5.856, 8.56, 25.666], [0.384, 8.564, 25.937], [-2.419, 10.54, 25.984], [3.182, 6.556, 25.958]]}}], "notes_on_the_results": {"notes": ["at electron barriers under 0.17 eV the Fermi level is inside r²SCAN's own conduction band, whose electrons may hold the barrier up", "the search could add or remove atoms at the chemical potentials given, as if from a reservoir, and the interface energy includes what that gained; had the two crystals been their only source, with pure elements left over or the alloy's proportions shifted, the same cells would give 1.90 J/m², or less if those elements reacted in turn", "the calculated gap is 0.2 to 0.4 eV narrower than the measured one"]}, "run_times": ["structure search with the learned potential PET-MAD, 3 runs (183 to 255 atoms): 1,249 to 1,495 s each on 16 vCPUs (AMD EPYC).", "r²SCAN relaxation in our DFT code, 2 runs (243 to 255 atoms): 289 to 349 s each on 60 vCPUs (AMD EPYC).", "r²SCAN single point in our DFT code (255 atoms): 1,077 s on 60 vCPUs (AMD EPYC).", "r²SCAN single point in our DFT code, 2 runs (183 to 243 atoms): 291 to 700 s each on 60 vCPUs (AMD EPYC).", "r²SCAN relaxation in our DFT code (183 atoms): 454 s on 16 vCPUs (Intel Xeon)."]}